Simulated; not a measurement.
{"material": "amorphous SiO₂/largely crystalline HfO₂ with an oxide layer of 50% Ca and 50% La, at 3.6×10¹⁴ cations/cm²", "family": "thinner and thicker dipole layers between amorphous silica and largely crystalline hafnia", "design": {"dopant": "Ca", "codopant": "La", "share": 50, "cations": 4}, "added_cations_1e14_per_cm2": {"Ca": 1.81, "La": 1.81}, "method": "Learned potentials made this structure. NEP89 quenched the two films, and PET-MAD relaxed them, and then, with every mass set to 25 u, melted the middle of the stack at 5000 K, held it at 3200 K for 4.5 ps, cooled it to 1400 K in 9 ps and then to 100 K, and relaxed it. r²SCAN at 500 eV (PAW, Γ point, dipole correction) then relaxed it for up to 12 steps, towards 0.12 eV/Å. Atoms tagged 0 stayed where the potentials put them, and those tagged 2 moved as one body. The undoped stacks' and crystalline oxides' values were calculated beforehand in the DFT code, with the same PAW files. A threshold shift is the vacuum step of a blank, which is the same stack with a layer of HfO₂, less this stack's. The blank's layer has as many cations as this one. What HSE06 adds to the blank is taken from a blank with eight. No cell was tested for whether bonds still join the silica to the hafnia.", "check_against_measurements": "At this dose the method failed its check. With La, Al and Y, mean shifts from the blank were 0.165 V off, where predicting no shift gives 0.166, though the three came out in the measured order. From the stack with no layer, which wasn't the check's zero, they were 0.05 V off. The measured values were interpolated or scaled from other doses, and the other elements and quantities are unchecked at this one. No measured shift was compared for Ca. Measured with La alone, in other stacks: −55 mV for each 10¹⁴/cm² (Suarez-Segovia et al., IEEE Electron Device Letters), and −0.35 V from a cap of unknown dose (Sato et al., VLSI Symposium 2008).", "limits": "There is no silicon channel, gate metal or fixed charge, and the layer was put at the interface by hand. The potentials have no explicit long-range electrostatics. PET-MAD's energies favour large dipoles more than r²SCAN's do, so it probably exaggerates differences between layers. The slab's free faces can set its gap. The melt's height is fixed by an assumed volume for each oxide, which the added thickness mostly repeats.", "note": "This is one small glass. Its step scatters from glass to glass by 0.6 to 1.2 V, depending on the layer, so only the mean of many is a prediction. A state's shares are as the DFT code divides it among the atoms, and another division would give other shares.", "zero_of_the_shifts": "The blank only adds HfO₂ to HfO₂, which should shift nothing, yet its vacuum step lies 0.21 ± 0.05 V from that of the stack with no layer, for an unknown cause. So the zero of these shifts is unsure by about that much, and those from the blank were mostly more negative than the measured ones.", "threshold_shift_of_all_cells_V": {"mean": -0.35, "standard_error": 0.078, "cells": 127, "mean_from_the_stack_with_no_layer": -0.136}, "r2SCAN": {"vacuum_step_hafnia_less_silica_eV": -1.126, "slab_gap_eV": 4.168, "highest_filled_state_shares": {"O": 0.94, "Si": 0.0, "Hf": 0.04, "Ca": 0.02, "La": 0.0}, "lowest_empty_state_shares": {"O": 0.41, "Si": 0.0, "Hf": 0.59, "Ca": 0.0, "La": 0.0}, "threshold_shift_V": -0.76, "largest_force_left_eV_per_angstrom": 0.059, "dopants": {"Ca": {"effective_coordination_number": 4.83, "oxygen_bond_angstrom": 2.317, "share_of_its_oxygens_on_Si": 0.27, "share_of_its_oxygens_on_Hf": 0.91}, "La": {"effective_coordination_number": 5.12, "oxygen_bond_angstrom": 2.379, "share_of_its_oxygens_on_Si": 0.17, "share_of_its_oxygens_on_Hf": 0.92}}, "Si_O_Si_bridges": 43, "oxygens_on_one_Si": 10, "O_O_bonds": 0}, "structure_from_the_learned_potentials": {"cell_angstrom": [10.5, 10.5, 29.0], "elements": "O O Si O Si Si Si O O O O Si O O O O O O O Si O Si O Si O Si Si O O Si O Si O O O O O Si O O Si O Si Si O O Si O O O O Si Si O O O Si O Si O O O O O O O O Si O Si Si O Hf O O Hf O Hf O O Hf O Hf O O O O O Hf Hf O O Hf O O O O Hf O O Hf O O O O O O O Hf Hf O O O O Hf O Hf O Hf Hf O O Hf Hf Hf O O Hf O O Hf O Hf O O O O Hf O Hf O O O O Ca Ca O O La La O O O", "tags": "011100011011011010010101011011011011110001000101111110110001100010011101221111111222212112211211212112111122122121222221122211212222211122112121111111111", "positions_angstrom": [[1.367, 3.552, 9.53], [0.317, 7.229, 11.535], [6.909, 4.77, 10.03], [6.096, 4.161, 13.945], [2.68, 0.043, 7.735], [1.785, 3.06, 8.034], [7.221, 2.867, 6.419], [7.132, 1.745, 14.451], [7.598, 0.676, 11.98], [1.906, 1.447, 7.967], [6.652, 8.689, 11.754], [6.567, 8.136, 13.279], [5.672, 4.278, 9.122], [1.671, 6.014, 16.096], [5.764, 6.715, 13.399], [3.459, 10.0, 9.081], [7.722, 3.535, 16.257], [0.466, 3.497, 7.109], [2.461, 7.602, 9.06], [4.399, 9.122, 14.988], [6.526, 1.433, 6.018], [2.875, 9.511, 12.35], [8.234, 2.994, 7.771], [7.667, 9.779, 11.103], [9.153, 5.465, 7.041], [6.457, 5.345, 12.887], [2.896, 2.027, 12.481], [6.089, 9.77, 7.252], [4.341, 10.495, 15.865], [8.259, 1.388, 13.3], [8.081, 5.749, 9.359], [0.162, 8.817, 11.331], [2.057, 5.199, 11.531], [5.876, 3.805, 6.632], [4.405, 7.862, 15.971], [0.592, 5.709, 13.718], [6.062, 5.354, 11.307], [2.037, 3.653, 11.005], [10.291, 7.312, 8.354], [7.688, 7.738, 7.829], [4.943, 3.433, 7.942], [1.369, 2.536, 12.044], [8.811, 6.591, 8.162], [9.366, 3.856, 6.889], [3.839, 0.305, 6.587], [3.576, 8.54, 11.239], [5.399, 0.698, 6.984], [3.553, 3.053, 11.335], [10.146, 4.687, 11.457], [8.086, 5.289, 12.827], [5.801, 9.236, 14.167], [0.656, 5.775, 12.106], [8.761, 4.08, 11.969], [5.242, 8.067, 9.042], [7.829, 3.611, 10.732], [3.335, 0.526, 12.078], [3.756, 8.474, 9.613], [8.5, 3.417, 5.499], [6.584, 8.789, 8.419], [3.109, 2.246, 14.049], [9.144, 9.266, 11.509], [1.533, 9.385, 7.438], [3.312, 3.668, 7.732], [7.314, 9.8, 9.468], [9.562, 0.683, 13.955], [0.505, 9.265, 9.831], [5.182, 1.82, 8.174], [0.557, 6.598, 15.1], [8.938, 2.839, 12.972], [6.536, 3.12, 15.175], [1.046, 8.33, 8.617], [1.226, 9.53, 12.332], [8.338, 9.609, 21.966], [4.84, 0.544, 23.494], [10.028, 4.269, 17.65], [1.368, 0.226, 18.125], [10.409, 9.352, 17.698], [8.031, 5.079, 17.887], [0.702, 8.156, 14.73], [6.328, 5.858, 18.73], [9.988, 2.796, 19.318], [10.085, 5.477, 21.685], [1.333, 4.358, 21.97], [3.088, 0.221, 21.682], [3.086, 5.468, 21.676], [5.116, 3.013, 15.965], [10.088, 0.226, 21.674], [2.453, 3.505, 17.025], [1.421, 5.117, 17.933], [6.587, 6.944, 23.067], [1.335, 0.543, 23.495], [1.288, 9.285, 19.887], [3.363, 1.93, 16.015], [1.333, 2.985, 23.445], [3.278, 1.071, 17.901], [9.608, 6.388, 15.817], [4.832, 2.986, 23.449], [8.061, 7.627, 15.939], [3.085, 2.942, 21.488], [8.281, 9.183, 19.81], [6.144, 1.798, 19.759], [8.334, 5.797, 23.501], [2.81, 9.1, 17.935], [1.187, 4.148, 19.753], [1.474, 0.646, 15.958], [6.628, 8.804, 17.56], [10.086, 8.2, 21.488], [6.586, 8.198, 21.484], [6.742, 7.713, 19.284], [10.087, 6.947, 23.073], [4.836, 5.795, 23.49], [3.243, 5.957, 18.499], [10.088, 2.95, 21.487], [8.466, 4.333, 19.731], [3.087, 6.942, 23.063], [3.086, 8.194, 21.48], [10.088, 1.693, 23.068], [6.588, 0.225, 21.677], [6.587, 1.691, 23.072], [4.726, 9.958, 17.977], [8.204, 1.708, 19.53], [8.338, 0.543, 23.494], [1.336, 9.608, 21.966], [3.087, 1.691, 23.073], [10.061, 8.226, 19.308], [4.795, 8.188, 19.299], [8.336, 8.238, 23.44], [2.796, 7.748, 19.373], [4.836, 8.236, 23.438], [8.338, 2.985, 23.442], [4.836, 4.354, 21.97], [6.587, 5.473, 21.678], [8.337, 4.36, 21.972], [1.058, 1.487, 19.594], [4.924, 0.147, 19.912], [7.973, 7.84, 13.975], [1.339, 8.237, 23.439], [4.838, 9.608, 21.966], [10.104, 1.618, 17.514], [0.082, 9.947, 15.138], [1.339, 5.796, 23.496], [6.06, 1.074, 17.856], [6.582, 2.946, 21.491], [3.24, 9.055, 13.846], [2.975, 2.752, 19.325], [9.997, 3.013, 15.752], [6.91, 6.06, 16.27], [8.79, 9.529, 15.824], [8.178, 0.278, 17.665], [4.66, 5.723, 16.694], [0.922, 6.805, 19.023], [5.037, 3.396, 19.666], [8.624, 7.03, 18.282]]}, "structure_after_r2SCAN": {"cell_angstrom": [10.5, 10.5, 29.0], "elements": "O O Si O Si Si Si O O O O Si O O O O O O O Si O Si O Si O Si Si O O Si O Si O O O O O Si O O Si O Si Si O O Si O O O O Si Si O O O Si O Si O O O O O O O O Si O Si Si O Hf O O Hf O Hf O O Hf O Hf O O O O O Hf Hf O O Hf O O O O Hf O O Hf O O O O O O O Hf Hf O O O O Hf O Hf O Hf Hf O O Hf Hf Hf O O Hf O O Hf O Hf O O O O Hf O Hf O O O O Ca Ca O O La La O O O", "tags": "011100011011011010010101011011011011110001000101111110110001100010011101221111111222212112211211212112111122122121222221122211212222211122112121111111111", "positions_angstrom": [[1.367, 3.552, 9.53], [0.31, 7.221, 11.496], [6.901, 4.783, 10.024], [5.986, 4.164, 13.863], [2.68, 0.043, 7.735], [1.785, 3.06, 8.034], [7.221, 2.867, 6.419], [6.964, 1.751, 14.352], [7.609, 0.665, 11.976], [1.906, 1.447, 7.967], [6.58, 8.705, 11.688], [6.467, 8.139, 13.2], [5.672, 4.278, 9.122], [1.556, 6.097, 16.032], [5.644, 6.729, 13.331], [3.459, 10.0, 9.081], [7.639, 3.51, 16.138], [0.466, 3.497, 7.109], [2.461, 7.602, 9.06], [4.327, 9.144, 14.915], [6.526, 1.433, 6.018], [2.832, 9.506, 12.311], [8.234, 2.994, 7.771], [7.647, 9.774, 11.097], [9.153, 5.465, 7.041], [6.381, 5.366, 12.849], [2.902, 2.008, 12.425], [6.089, 9.77, 7.252], [4.236, 10.526, 15.764], [8.19, 1.395, 13.319], [8.081, 5.749, 9.359], [0.134, 8.809, 11.32], [2.02, 5.185, 11.541], [5.876, 3.805, 6.632], [4.347, 7.939, 15.96], [0.509, 5.714, 13.688], [6.039, 5.405, 11.26], [2.031, 3.651, 11.002], [10.291, 7.312, 8.354], [7.688, 7.738, 7.829], [4.943, 3.433, 7.942], [1.367, 2.513, 12.012], [8.811, 6.591, 8.162], [9.366, 3.856, 6.889], [3.839, 0.305, 6.587], [3.565, 8.527, 11.229], [5.399, 0.698, 6.984], [3.549, 3.049, 11.291], [10.092, 4.676, 11.456], [8.014, 5.289, 12.825], [5.727, 9.251, 14.095], [0.61, 5.767, 12.083], [8.706, 4.084, 11.982], [5.242, 8.067, 9.042], [7.786, 3.611, 10.737], [3.337, 0.508, 12.034], [3.756, 8.474, 9.613], [8.5, 3.417, 5.499], [6.584, 8.789, 8.419], [3.107, 2.258, 13.982], [9.106, 9.214, 11.491], [1.533, 9.385, 7.438], [3.312, 3.668, 7.732], [7.314, 9.8, 9.468], [9.461, 0.755, 14.101], [0.505, 9.265, 9.831], [5.182, 1.82, 8.174], [0.42, 6.642, 15.037], [8.886, 2.845, 12.99], [6.421, 3.13, 15.094], [1.046, 8.33, 8.617], [1.196, 9.555, 12.281], [8.183, 9.59, 21.819], [4.685, 0.525, 23.346], [9.903, 4.234, 17.504], [1.287, 0.257, 18.041], [10.355, 9.349, 17.448], [7.918, 5.058, 17.726], [0.562, 8.197, 14.64], [6.211, 5.834, 18.586], [9.834, 2.78, 19.185], [9.93, 5.458, 21.538], [1.178, 4.338, 21.823], [2.933, 0.202, 21.534], [2.931, 5.449, 21.528], [5.015, 3.063, 15.91], [9.933, 0.207, 21.526], [2.312, 3.525, 16.899], [1.256, 5.122, 17.816], [6.432, 6.925, 22.92], [1.18, 0.524, 23.347], [1.12, 9.304, 19.728], [3.263, 1.944, 15.947], [1.178, 2.966, 23.297], [3.174, 1.076, 17.828], [9.473, 6.43, 15.75], [4.677, 2.967, 23.301], [7.869, 7.622, 15.844], [2.93, 2.923, 21.341], [8.157, 9.183, 19.657], [5.982, 1.769, 19.627], [8.179, 5.777, 23.353], [2.68, 9.103, 17.825], [1.028, 4.158, 19.626], [1.399, 0.717, 15.877], [6.508, 8.772, 17.451], [9.931, 8.18, 21.34], [6.431, 8.178, 21.336], [6.608, 7.67, 19.166], [9.932, 6.928, 22.925], [4.682, 5.776, 23.342], [3.093, 5.935, 18.394], [9.933, 2.931, 21.339], [8.331, 4.323, 19.583], [2.932, 6.922, 22.916], [2.932, 8.175, 21.332], [9.933, 1.674, 22.921], [6.433, 0.206, 21.529], [6.432, 1.672, 22.924], [4.606, 9.896, 17.836], [8.047, 1.71, 19.416], [8.183, 0.524, 23.347], [1.182, 9.589, 21.818], [2.932, 1.672, 22.925], [9.93, 8.242, 19.134], [4.656, 8.114, 19.144], [8.181, 8.219, 23.293], [2.659, 7.732, 19.243], [4.681, 8.217, 23.29], [8.184, 2.966, 23.295], [4.681, 4.334, 21.822], [6.432, 5.453, 21.531], [8.182, 4.341, 21.825], [0.932, 1.509, 19.491], [4.794, 0.074, 19.772], [7.872, 7.813, 13.871], [1.184, 8.218, 23.291], [4.683, 9.588, 21.818], [9.969, 1.566, 17.411], [-0.052, 9.918, 15.278], [1.184, 5.776, 23.348], [5.903, 1.065, 17.726], [6.427, 2.927, 21.344], [3.162, 9.012, 13.801], [2.831, 2.805, 19.19], [9.967, 2.912, 15.613], [6.762, 6.01, 16.136], [8.57, 9.5, 15.731], [8.009, 0.262, 17.567], [4.504, 5.71, 16.585], [0.772, 6.813, 18.9], [4.894, 3.378, 19.538], [8.492, 7.029, 18.148]]}, "run_times": ["melt and quench of 2 cells with the learned potential PET-MAD, 64 runs (153 atoms): 2,078 to 5,791 s each on 4 vCPUs (AMD EPYC, Intel Xeon).", "r²SCAN relaxation, 127 runs (153 atoms): 92 to 796 s each on 16 vCPUs (AMD EPYC, Intel Xeon).", "HSE06 single point, 4 runs (153 atoms): 467 to 1,190 s each on 16 vCPUs (AMD EPYC, Intel Xeon)."]}